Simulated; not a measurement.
{"formula": "MnFeNiSi", "space_group": "F-43m", "property": "orbital make-up of the electronic states", "method": {"name": "r²SCAN, with Löwdin's projections of the states", "program": "our DFT code", "known_error": "In our tests on 61 crystals, our DFT code and VASP agreed within 0.05 eV on a centre and 1 point on a share nine times in ten, but another choice of orbitals often changes a share by 10 to 60% of itself, and typically moves a centre by 0.1 eV, or by 0.3 for an early metal's d and 0.7 for a metal's p."}, "notes": ["Our DFT code projects the states on free atoms' orbitals, made orthogonal by Löwdin's method, and our own script averages over energy, so counts and shares are approximate.", "A shell's centre is the mean energy of the middle 80% of its filled states, over all its element's atoms, and its marks are the means around their 10% and 90% points. Its count includes its share of the bonds, so a formally empty shell has one too.", "Energies are from the Fermi level, and states are counted down to −12 eV, or −17 for Si 3p. A shell may have gaps between its marks, so its centre is a mean and needn't be a level. Weight in a distant band can pull a mark far out, and the centre too.", "Densities of states are of both spins, and are converged to about 5%, except beside narrow peaks and in dips. Those at the Fermi level are averaged over about 0.1 eV, so beside a steep edge they take in its tail.", "The rest of the states lies in shells that aren't named, such as most elements' outer s, or in no orbital, as between the atoms. Most metals' empty p shells aren't projected on, so their neighbours' counts and shares take in part of that weight.", "The remaining notes are on the crystal's structure and ground state.", "r²SCAN puts the magnetic metals Cr, Fe and Co too low in energy beside many of their compounds, so one that has been made can seem unstable, most of all where that element is among its competing phases.", "r²SCAN can give a metal moments that are too large, or that the real one lacks, and can choose the wrong order."], "structure": {"cell": {"a": 5.629}, "sites": [["Mn", "4a", 0, 0, 0], ["Fe", "4c", 0.25, 0.25, 0.25], ["Ni", "4d", 0.75, 0.75, 0.75], ["Si", "4b", 0.5, 0.5, 0.5]], "relaxed_in": "r²SCAN", "starting_structure": "a calculated one from the Open Quantum Materials Database"}, "values": {"filled_shells": {"Mn 3d": {"electrons_per_atom": 5.8, "centre_eV": -2.62, "lower_mark_eV": -5.1, "upper_mark_eV": -0.9}, "Fe 3d": {"electrons_per_atom": 7.1, "centre_eV": -1.83, "lower_mark_eV": -4.4, "upper_mark_eV": -0.7}, "Ni 3d": {"electrons_per_atom": 8.8, "centre_eV": -2.9, "lower_mark_eV": -4.7, "upper_mark_eV": -1.5}, "Si 3p": {"electrons_per_atom": 3.2, "centre_eV": -4.77, "lower_mark_eV": -6.9, "upper_mark_eV": -1.7}}, "states_at_the_fermi_level_per_eV_per_atom": 0.3, "mean_states_per_eV_per_atom_in_ranges_from_the_fermi_level": {"−1.5 to 0 eV": 1.01, "−0.3 to 0 eV": 0.34, "0 to 0.3 eV": 0.26, "0 to 1.5 eV": 0.52}, "shares_at_the_fermi_level_percent": {"Fe 3d": 44, "Mn 3d": 24, "Si 3p": 12, "Ni 3d": 9, "the rest": 11}, "states_at_the_fermi_level_per_eV_per_atom_of_its_element": {"Mn 3d": 0.29, "Fe 3d": 0.53, "Ni 3d": 0.1, "Si 3p": 0.14}}, "ground_state": {"method": "r²SCAN", "program": "our DFT code", "energy_above_hull_meV_per_atom": 44, "magnetic_order": "ferromagnetic"}, "notes_on_the_results": {"notes": ["Within 1.5 eV of the Fermi level the density of states, per eV and atom and averaged over about 0.1 eV, is highest (2.12) at −1.15 eV. It stays above half of that from −1.33 to −0.73 eV. Within 1.5 eV of the Fermi level it is lowest (0.24) at +0.25 eV."]}, "run_times": {"this_property": ["Our DFT code, r²SCAN single point with density of states (4 atoms, 11×11×11 k-mesh, 20×20×20 k-mesh for the density of states, spin-polarised): 48 s on 4 vCPUs (AMD EPYC)."]}}